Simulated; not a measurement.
{"material": "amorphous SiO₂/largely crystalline HfO₂ with an oxide layer of 75% Zr and 25% Na", "family": "dipole layers between amorphous silica and largely crystalline hafnia", "design": {"dopant": "Zr", "codopant": "Na", "share": 25}, "added_cations_1e14_per_cm2": {"Na": 1.81, "Zr": 5.44}, "method": "Learned potentials made this structure. NEP89 quenched the two films, and PET-MAD relaxed them, and then, with every mass set to 25 u, melted the middle of the stack at 5000 K, held it at 3200 K for 4.5 ps, cooled it to 1400 K in 9 ps and then to 100 K, and relaxed it. r²SCAN at 500 eV (PAW, Γ point, dipole correction) then relaxed it for up to 12 steps, towards 0.12 eV/Å. Atoms tagged 0 stayed where the potentials put them, and those tagged 2 moved as one body. The undoped stacks' and crystalline oxides' values were calculated beforehand in the DFT code, with the same PAW files. A threshold shift is the vacuum step of a blank, which is the same stack with a layer of HfO₂, less this stack's.", "check_against_measurements": "This method missed its check: for six elements, differences between mean shifts were 0.32 V off, where 0.25 was allowed and predicting no change gives 0.44. That supports a large change's direction, and not its size. The other quantities are unchecked. No measured shift was compared for Na. No measured shift was compared for Zr.", "limits": "There is no silicon channel, gate metal or fixed charge, and the layer was put at the interface by hand. The potentials have no explicit long-range electrostatics. PET-MAD's energies favour large dipoles more than r²SCAN's do, so it probably exaggerates differences between layers. The slab's free faces can set its gap. The melt's height is fixed by an assumed volume for each oxide, which the added thickness mostly repeats.", "note": "This is one small glass. Its step scatters from glass to glass by 0.6 to 1.2 V, depending on the layer, so only the mean of many is a prediction. A state's shares are as the DFT code divides it among the atoms, and another division would give other shares.", "zero_of_the_shifts": "The blank only adds HfO₂ to HfO₂, which should shift nothing, yet its vacuum step lies 0.26 ± 0.05 V from that of the stack with no layer, for an unknown cause. So the zero of these shifts is unsure by about that much, and those from the blank were mostly more negative than the measured ones.", "threshold_shift_of_all_cells_V": {"mean": -0.462, "standard_error": 0.076, "cells": 128, "mean_from_the_stack_with_no_layer": -0.198}, "r2SCAN": {"vacuum_step_hafnia_less_silica_eV": -0.759, "slab_gap_eV": 4.036, "highest_filled_state_shares": {"O": 0.94, "Si": 0.0, "Hf": 0.05, "Na": 0.0, "Zr": 0.0}, "lowest_empty_state_shares": {"O": 0.3, "Si": 0.0, "Hf": 0.1, "Na": 0.0, "Zr": 0.6}, "threshold_shift_V": 0.212, "largest_force_left_eV_per_angstrom": 0.09, "dopants": {"Na": {"effective_coordination_number": 3.86, "oxygen_bond_angstrom": 2.372, "share_of_its_oxygens_on_Si": 1.0, "share_of_its_oxygens_on_Hf": 0.11}, "Zr": {"effective_coordination_number": 5.69, "oxygen_bond_angstrom": 2.112, "share_of_its_oxygens_on_Si": 0.46, "share_of_its_oxygens_on_Hf": 0.54}}, "Si_O_Si_bridges": 38, "oxygens_on_one_Si": 20, "O_O_bonds": 0}, "structure_from_the_learned_potentials": {"cell_angstrom": [10.5, 10.5, 29.0], "elements": "O O Si Si O O O O O Si O O O Si Si Si O O Si O Si O O Si O Si O Si O O O O O O O Si Si O Si O Si Si Si O O O Si Si O Si O O O O Si O O Si O O O O O O Si O O O O O Si O Hf O O O O Hf Hf Hf O O O O O Hf O Hf O Hf O O O O Hf Hf O O Hf O O O Hf Hf Hf O O O O Hf O O Hf O O Hf Hf O O O O O O O O Hf O Hf O O O O Hf O O O Hf Hf O Hf O O Hf O O Na O O O O Zr O Na O O Zr Zr Zr Zr O Zr O O O O", "tags": "010111000101001111101011001110110110000000100001010000011011101101010011221212221111212121112222121211121222112221121122122111121112122122211212111111111111111111111", "positions_angstrom": [[4.548, 9.423, 6.309], [0.204, 1.729, 11.175], [1.286, 8.733, 8.918], [2.395, 2.039, 9.282], [6.411, 0.729, 16.602], [5.092, 9.984, 11.75], [8.358, 1.677, 8.479], [8.595, 7.397, 7.772], [8.01, 4.345, 7.584], [4.789, 6.709, 10.244], [7.079, 8.586, 5.819], [2.921, 1.067, 10.446], [4.397, 6.359, 8.696], [4.321, 5.8, 7.199], [4.838, 6.071, 13.158], [2.474, 1.028, 14.952], [8.746, 6.193, 10.152], [5.933, 3.509, 16.368], [0.312, 3.274, 10.633], [0.946, 1.65, 8.461], [9.395, 7.33, 9.167], [2.76, 8.645, 8.23], [6.082, 1.106, 9.79], [6.835, 2.198, 15.979], [8.089, 6.135, 5.593], [7.242, 4.876, 6.24], [6.237, 5.868, 13.982], [5.906, 0.802, 11.36], [2.145, 2.435, 15.664], [6.336, 0.711, 5.337], [6.315, 7.22, 10.189], [9.096, 5.84, 14.645], [6.229, 2.314, 7.376], [0.177, 4.247, 11.924], [3.686, 0.158, 15.595], [0.662, 1.818, 6.85], [0.393, 9.435, 6.243], [3.767, 2.085, 8.311], [6.037, 2.273, 5.779], [2.039, 2.406, 6.274], [8.977, 3.139, 8.048], [6.831, 1.205, 8.377], [4.02, 8.763, 12.059], [0.237, 0.528, 5.944], [6.647, 10.227, 7.756], [4.456, 2.57, 5.638], [3.451, 2.866, 6.893], [7.779, 7.354, 10.841], [1.895, 8.942, 5.801], [10.029, 5.727, 16.027], [9.952, 2.892, 6.765], [6.951, 3.549, 5.267], [3.434, 4.455, 7.176], [9.718, 8.455, 5.65], [8.378, 7.651, 6.185], [7.452, 0.878, 11.992], [5.5, 2.204, 12.169], [3.227, 8.516, 6.656], [8.672, 8.554, 10.068], [1.867, 3.411, 10.016], [2.623, 9.285, 12.593], [3.613, 6.975, 6.329], [6.844, 1.921, 14.409], [4.696, 5.627, 11.537], [6.135, 9.835, 6.258], [9.761, 3.589, 9.41], [0.512, 7.299, 9.094], [7.758, 7.52, 12.394], [0.296, 9.447, 7.856], [5.799, 5.492, 6.633], [7.039, 2.243, 12.866], [1.097, 9.545, 10.28], [1.492, 0.148, 22.203], [5.327, 8.902, 21.724], [9.223, 3.947, 19.491], [0.123, 0.152, 23.676], [9.22, 7.055, 19.664], [9.329, 1.898, 23.304], [1.491, 7.148, 22.202], [9.329, 8.896, 23.306], [3.867, 9.497, 18.279], [9.104, 5.586, 17.406], [1.418, 10.374, 20.014], [6.893, 6.803, 16.247], [5.372, 7.151, 23.682], [5.359, 2.029, 19.662], [8.184, 0.148, 23.732], [5.065, 5.369, 19.611], [2.604, 1.898, 21.92], [0.048, 5.405, 19.602], [1.41, 3.87, 20.08], [1.138, 2.013, 17.956], [0.124, 7.151, 23.677], [8.183, 3.648, 23.73], [4.076, 8.896, 23.307], [6.74, 7.148, 22.208], [1.412, 5.348, 18.033], [0.076, 5.404, 21.719], [10.387, 9.086, 16.114], [7.852, 1.898, 21.92], [6.507, 8.935, 18.008], [6.005, 0.116, 20.059], [9.632, 4.038, 13.59], [1.491, 3.648, 22.203], [5.18, 8.801, 19.635], [8.183, 7.147, 23.733], [5.372, 0.15, 23.681], [7.852, 5.399, 21.919], [2.5, 1.312, 13.363], [2.215, 0.283, 18.307], [7.854, 8.897, 21.92], [5.372, 3.65, 23.682], [4.076, 5.397, 23.308], [3.878, 5.11, 17.688], [9.075, 8.603, 17.628], [4.077, 1.897, 23.309], [7.961, 0.056, 18.092], [3.919, 7.091, 19.475], [0.077, 8.902, 21.72], [5.326, 5.403, 21.725], [6.488, 5.388, 18.159], [0.123, 3.649, 23.675], [2.931, 3.649, 23.73], [3.701, 1.677, 18.518], [0.119, 4.243, 15.669], [0.061, 2.114, 16.066], [4.003, 3.697, 19.858], [6.741, 0.147, 22.209], [1.113, 0.169, 15.447], [9.521, 0.434, 16.851], [6.485, 3.767, 20.059], [2.932, 0.148, 23.731], [2.49, 3.542, 18.466], [0.076, 1.903, 21.718], [2.605, 8.898, 21.916], [4.612, 7.685, 13.11], [9.328, 5.398, 23.305], [6.74, 3.648, 22.208], [5.325, 1.903, 21.724], [7.799, 3.784, 18.271], [9.17, 8.701, 14.705], [2.93, 7.148, 23.73], [10.405, 8.802, 19.589], [2.604, 5.398, 21.918], [3.941, 5.264, 14.252], [3.471, 3.334, 12.873], [3.831, 7.944, 10.658], [7.176, 1.896, 18.674], [8.346, 2.745, 16.501], [0.507, 7.034, 16.144], [7.589, 7.541, 14.377], [4.123, 7.432, 16.508], [9.253, 0.229, 10.253], [7.932, 3.547, 12.682], [6.25, 8.989, 14.824], [5.109, 9.427, 16.269], [7.726, 7.134, 18.214], [1.665, 0.351, 11.756], [2.598, 7.042, 17.91], [9.998, 2.226, 14.169], [5.256, 5.546, 16.023], [1.283, 7.187, 19.973], [8.957, 10.18, 19.708], [1.267, 8.92, 17.84], [6.465, 7.182, 19.997]]}, "structure_after_r2SCAN": {"cell_angstrom": [10.5, 10.5, 29.0], "elements": "O O Si Si O O O O O Si O O O Si Si Si O O Si O Si O O Si O Si O Si O O O O O O O Si Si O Si O Si Si Si O O O Si Si O Si O O O O Si O O Si O O O O O O Si O O O O O Si O Hf O O O O Hf Hf Hf O O O O O Hf O Hf O Hf O O O O Hf Hf O O Hf O O O Hf Hf Hf O O O O Hf O O Hf O O Hf Hf O O O O O O O O Hf O Hf O O O O Hf O O O Hf Hf O Hf O O Hf O O Na O O O O Zr O Na O O Zr Zr Zr Zr O Zr O O O O", "tags": "010111000101001111101011001110110110000000100001010000011011101101010011221212221111212121112222121211121222112221121122122111121112122122211212111111111111111111111", "positions_angstrom": [[4.548, 9.423, 6.309], [0.244, 1.808, 11.176], [1.286, 8.733, 8.918], [2.395, 2.044, 9.268], [6.553, 1.045, 16.516], [5.05, 10.114, 11.761], [8.358, 1.677, 8.479], [8.595, 7.397, 7.772], [8.01, 4.345, 7.584], [4.828, 6.83, 10.194], [7.079, 8.586, 5.819], [2.908, 1.057, 10.413], [4.397, 6.359, 8.696], [4.321, 5.8, 7.199], [4.995, 6.241, 13.118], [2.578, 1.213, 14.779], [8.698, 6.349, 10.216], [6.044, 3.819, 16.396], [0.35, 3.332, 10.586], [0.946, 1.65, 8.461], [9.401, 7.391, 9.161], [2.76, 8.645, 8.23], [6.082, 1.126, 9.782], [6.918, 2.529, 15.893], [8.089, 6.135, 5.593], [7.242, 4.876, 6.24], [6.403, 6.127, 13.939], [5.861, 0.929, 11.362], [2.219, 2.72, 15.234], [6.336, 0.711, 5.337], [6.305, 7.449, 10.012], [9.16, 6.16, 14.403], [6.229, 2.314, 7.376], [0.222, 4.389, 11.809], [3.67, 0.446, 15.733], [0.662, 1.818, 6.85], [0.393, 9.435, 6.243], [3.767, 2.085, 8.311], [6.037, 2.273, 5.779], [2.039, 2.406, 6.274], [8.977, 3.139, 8.048], [6.831, 1.205, 8.377], [4.018, 8.858, 12.042], [0.237, 0.528, 5.944], [6.647, 10.227, 7.756], [4.456, 2.57, 5.638], [3.451, 2.866, 6.893], [7.729, 7.592, 10.74], [1.895, 8.942, 5.801], [10.106, 6.045, 15.77], [9.952, 2.892, 6.765], [6.951, 3.549, 5.267], [3.434, 4.455, 7.176], [9.718, 8.455, 5.65], [8.378, 7.651, 6.185], [7.404, 1.041, 12.014], [5.46, 2.388, 12.055], [3.227, 8.516, 6.656], [8.702, 8.7, 9.95], [1.886, 3.446, 9.945], [2.595, 9.294, 12.588], [3.613, 6.975, 6.329], [6.735, 2.308, 14.322], [4.877, 5.788, 11.51], [6.135, 9.835, 6.258], [9.757, 3.619, 9.395], [0.512, 7.299, 9.094], [7.618, 7.912, 12.262], [0.296, 9.447, 7.856], [5.799, 5.492, 6.633], [6.983, 2.478, 12.762], [1.107, 9.555, 10.278], [1.758, 0.498, 22.062], [5.592, 9.253, 21.582], [9.474, 4.324, 19.247], [0.389, 0.502, 23.534], [9.501, 7.401, 19.449], [9.595, 2.248, 23.162], [1.757, 7.498, 22.06], [9.595, 9.247, 23.164], [4.058, 9.777, 18.218], [9.186, 5.916, 17.14], [1.665, 10.726, 19.832], [7.024, 7.229, 16.115], [5.638, 7.501, 23.541], [5.626, 2.37, 19.52], [8.449, 0.498, 23.59], [5.307, 5.698, 19.5], [2.87, 2.248, 21.778], [0.292, 5.75, 19.477], [1.648, 4.203, 19.941], [1.459, 2.37, 17.669], [0.39, 7.501, 23.535], [8.449, 3.999, 23.589], [4.342, 9.247, 23.166], [7.006, 7.499, 22.067], [1.606, 5.71, 17.892], [0.342, 5.754, 21.577], [10.516, 9.377, 15.93], [8.118, 2.249, 21.778], [6.691, 9.262, 17.872], [6.277, 0.458, 19.902], [9.596, 4.296, 13.416], [1.757, 3.999, 22.061], [5.428, 9.135, 19.525], [8.449, 7.498, 23.591], [5.638, 0.5, 23.539], [8.118, 5.75, 21.778], [2.783, 1.325, 13.19], [2.473, 0.612, 18.104], [8.12, 9.248, 21.778], [5.638, 4.0, 23.541], [4.342, 5.748, 23.167], [4.068, 5.472, 17.632], [9.225, 8.966, 17.444], [4.342, 2.247, 23.168], [8.156, 0.396, 17.959], [4.185, 7.42, 19.405], [0.343, 9.253, 21.578], [5.592, 5.753, 21.583], [6.678, 5.754, 18.002], [0.389, 4.0, 23.533], [3.197, 3.999, 23.589], [3.939, 1.994, 18.432], [0.202, 4.556, 15.443], [0.198, 2.434, 15.84], [4.262, 4.02, 19.744], [7.007, 0.498, 22.067], [1.167, 0.434, 15.163], [9.7, 0.796, 16.71], [6.75, 4.124, 19.906], [3.197, 0.498, 23.589], [2.738, 3.884, 18.36], [0.342, 2.253, 21.576], [2.871, 9.249, 21.774], [4.674, 7.831, 13.096], [9.594, 5.748, 23.163], [7.006, 3.999, 22.067], [5.591, 2.254, 21.583], [8.002, 4.149, 18.076], [9.263, 9.067, 14.51], [3.196, 7.498, 23.588], [10.658, 9.186, 19.445], [2.87, 5.749, 21.776], [4.129, 5.452, 14.252], [3.342, 3.555, 13.204], [3.841, 8.026, 10.646], [7.445, 2.249, 18.53], [8.455, 3.087, 16.286], [0.556, 7.356, 15.892], [7.665, 7.927, 14.242], [4.307, 7.762, 16.421], [9.206, 0.355, 10.338], [7.909, 3.751, 12.506], [6.301, 9.377, 14.657], [5.26, 9.725, 16.191], [7.943, 7.477, 18.055], [1.668, 0.374, 11.746], [2.816, 7.395, 17.896], [9.995, 2.498, 14.001], [5.432, 5.895, 15.964], [1.563, 7.551, 19.82], [9.19, 10.511, 19.554], [1.452, 9.255, 17.65], [6.737, 7.527, 19.865]]}, "run_times": ["melt and quench of 2 cells with the learned potential PET-MAD, 64 runs (165 atoms): 2,110 to 6,546 s each on 4 vCPUs (AMD EPYC, Intel Xeon).", "r²SCAN relaxation, 128 runs (165 atoms): 109 to 1,124 s each on 16 vCPUs (AMD EPYC, Intel Xeon).", "HSE06 single point, 4 runs (165 atoms): 453 to 757 s each on 16 vCPUs (AMD EPYC)."]}